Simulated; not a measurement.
{"formula": "Mg3Pd2Sn2", "space_group": "C2/m", "property": "plasma frequency and Fermi velocity", "method": {"name": "r²SCAN", "program": "The DFT code and BoltzTraP2 26.3.1", "known_error": "In our tests on 28 metals, its plasma frequencies missed the measured ones by 13% in the median and were mostly too high, most of all in the magnets Fe and FeSn, at 1.7 and 2.6 times the measured."}, "notes": ["BoltzTraP2 interpolated the bands from 1150 irreducible k-points. The sums over the Fermi surface are at 300 K, without spin–orbit coupling. The plasma frequency is Drude's, unscreened. All electrons are taken to have one mean free path λ, which isn't calculated. Correlations that make electrons heavier are left out."], "values": {"plasma_frequency_eV": 4.97, "rms_fermi_velocity_1e5_m_per_s": 8.07, "resistivity_times_mean_free_path_1e-16_ohm_m2": 16.9, "lowest_plasma_frequency_eV": 4.27, "highest_plasma_frequency_eV": 5.42, "resistivity_times_mean_free_path_along_best_axis_1e-16_ohm_m2": 15.3, "resistivity_times_mean_free_path_along_worst_axis_1e-16_ohm_m2": 20.4}, "structure": {"cell": {"a": 8.444, "b": 4.46, "c": 7.932, "beta": 113.97}, "sites": [["Mg", "2a", 0, 0, 0], ["Mg", "4i", 0.1269, 0, 0.4066], ["Pd", "4i", 0.2965, 0, 0.7802], ["Sn", "4i", 0.3799, 0, 0.2007]], "relaxed_in": "r²SCAN", "starting_structure": "a calculated one from the Alexandria database"}, "ground_state": {"method": "r²SCAN", "program": "dft", "energy_above_hull_meV_per_atom": 59, "magnetic_order": "none"}, "notes_on_the_results": {"notes": ["The plasma frequency is 5.42 eV at 12° from a, 5.15 along b and 4.27 at 12° from the normal to the ab plane, with a root mean square of 4.97. On their own k-mesh, these sums have 0.28 states per eV and atom at the Fermi level.", "The resistivity times λ is 15.3 × 10⁻¹⁶ Ω m² at 6° from a, 15.9 along b and 20.4 at 6° from the normal to the ab plane, with a harmonic mean of 16.9."]}, "run_times": {"this_property": ["r²SCAN single point with band energies, 5 runs (7 atoms, 375 k-points): from 9 s (bands at 418 k-points) to 19 s (bands at 1,150 k-points) on 16 vCPUs (AMD EPYC), summing to 61 s.", "BoltzTraP2, band interpolation and Boltzmann transport, 3 runs (7 atoms, 6 bands): from 12 s (163 irreducible k-points) to 17 s (1,150 irreducible k-points) on 4 vCPUs (AMD EPYC), summing to 46 s.", "Together these used 19 vCPU-minutes."]}}